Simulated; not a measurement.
{"formula": "TaWC", "space_group": "P3m1", "property": "relaxed structure and formation energy", "method": {"name": "r²SCAN", "program": "dft", "known_error": "On alloys and other crystals with few anions or none in our tests, it missed measured formation enthalpies by 0.05 eV per atom and volumes by 1.5% on average. Its competing phases and elements may have used any of our builds. Put on one zero, their energies agreed within 0.13 meV per atom in nine of ten, but about one magnetic run in fifty ended in another state."}, "notes": ["A learned potential took the relaxation's first steps, and DFT finished it. No distortion of lower symmetry was looked for, except any that an order of spins or orbitals brings, so the crystal may be unstable against one.", "The values with spin–orbit coupling rest on a further run, with no atom moved. All the others leave it out.", "The hull is built from a list of measured and predicted phases of these elements, in the same method. Most of those were relaxed by a learned potential and then loosely by DFT, which in a few left the potential's cell as it was.", "In our tests the cohesive energies of 22 transition metals missed by 0.4 eV per atom on average, and a compound carries its elements' errors in proportion.", "The states at the Fermi level are averaged over about 0.1 eV.", "The formation energy is relative to bcc Ta, bcc W and graphite.", "Our list of phases has no other structure of this formula, so none was compared."], "structure": {"cell": {"a": 3.088, "c": 4.757}, "sites": [["Ta", "1a", 0, 0, 0], ["W", "1b", "1/3", "2/3", 0.4947], ["C", "1c", "2/3", "1/3", 0.739]], "relaxed_in": "r²SCAN", "before_relaxation": {"source": "a calculated one from the Alexandria database", "space_group": "P3m1", "cell": {"a": 3.1, "c": 4.801}, "sites": [["Ta", "1a", 0, 0, 0], ["W", "1b", "1/3", "2/3", 0.4961], ["C", "1c", "2/3", "1/3", 0.7397]]}}, "values": {"formation_energy_eV_per_atom": -0.361, "energy_above_hull_meV_per_atom": 98, "cohesive_energy_eV_per_atom": 8.21, "band_gap_eV": 0.0, "states_at_fermi_level_per_eV_per_atom": 0.32, "unenhanced_sommerfeld_coefficient_mJ_per_K2_per_mol_of_atoms": 0.76, "density_g_per_cm3": 15.93, "volume_Å3_per_atom": 13.09, "magnetic_order": "none", "formation_energy_with_spin_orbit_eV_per_atom": -0.354, "band_gap_with_spin_orbit_eV": 0.0, "states_at_fermi_level_with_spin_orbit_per_eV_per_atom": 0.33, "dimensions_of_bonding": 3, "is_polar": true, "nearest_neighbours_Å": {"W–C": 2.13, "Ta–C": 2.17}, "neighbours": {"Ta": "3 C at 2.17 Å, 6 W (3 at 2.95 and 3 at 2.99 Å) and 6 Ta at 3.09 Å", "W": "3 C at 2.13 Å, 6 Ta (3 at 2.95 and 3 at 2.99 Å) and 6 W at 3.09 Å", "C": "3 W at 2.13 Å and 3 Ta at 2.17 Å [CW₃Ta₃ octahedron]"}, "lowest_mixture_of_other_formulas": [{"formula": "TaC", "space_group": "Fm-3m", "share_of_atoms": 0.667, "formation_energy_eV_per_atom": -0.688, "structure_is_from": "the Materials Project"}, {"formula": "W", "share_of_atoms": 0.333}], "energy_above_that_mixture_meV_per_atom": 98}, "notes_on_the_results": {"notes": ["Through its 3 C, Ta shares edges with 3 W, and corners with 6 Ta (Ta–C–Ta 91°) and 3 W. Through its 3 C, W shares edges with 3 Ta, and corners with 3 Ta and 6 W (W–C–W 93°).", "No lower state came from starting with parallel spins."]}, "run_times": {"relaxation_and_ground_state": ["The learned potential PET-MAD, first guess at the structure, which DFT may not use (3 atoms): 10 s on 4 vCPUs (AMD EPYC).", "r²SCAN single point, 4 runs (3 atoms): from 4 s (288 k-points, spin-polarised) to 7 s (972 k-points, spin-polarised, light settings) on 4 vCPUs, summing to 23 s.", "r²SCAN relaxation (3 atoms, 1,176 k-points, 5 steps): 8 s on 4 vCPUs (AMD EPYC).", "r²SCAN relaxation (3 atoms, 6,174 k-points, 5 steps): 20 s on 16 vCPUs (AMD EPYC).", "r²SCAN single point with band energies (3 atoms, 1,352 k-points, bands at 572 k-points): 8 s on 4 vCPUs (AMD EPYC).", "r²SCAN single point with density of states (3 atoms, 3,600 k-points): 14 s on 4 vCPUs (AMD EPYC).", "r²SCAN+SOC single point with density of states (3 atoms, 3,600 k-points): 10 s on 16 vCPUs (AMD EPYC).", "Together these used 12 vCPU-minutes."]}}